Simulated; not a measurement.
{"formula": "NaNbO2", "space_group": "P6_3/mmc", "property": "Seebeck coefficient against doping and temperature", "of": {"carriers": "holes"}, "method": {"name": "Boltzmann equation at a constant relaxation time, on r²SCAN's bands with spin–orbit coupling", "program": "The DFT code and BoltzTraP2 26.3.1", "known_error": "In our only tests with gaps over 1 eV in r²SCAN, on three oxides and TiCoSb, whose gaps reach 2.2 eV, it fell short of all 14 measured coefficients, typically by a third. Our checks add no k-points between the lines that a note describes, so a value can occasionally be off by several times what they show, above all where many bands cross near an edge, as in a supercell."}, "notes": ["Each mass is that of one parabolic band with as many holes and the same conductivity or Seebeck coefficient.", "The values without an axis are for grains of all orientations side by side.", "While one sign of carrier conducts, the coefficient depends on how the relaxation time changes with energy, and not on its length. The second set of values has scattering in proportion to the density of states, which in doped crystals missed measurements by more, nearly always falling short, and sometimes had the wrong sign.", "The highest power factor is sought among the dopings of 10¹⁷ to 10²¹ per cm³ that give the coefficient the carriers' own sign, and leave the Fermi level within 0.5 eV of the gap.", "Doping only moves the Fermi level in the static crystal's bands, which is crude at 10²¹ per cm³. Phonon drag and polarons are left out, and whether the crystal can be so doped or so heated isn't calculated.", "The remaining notes are on the crystal's structure and ground state.", "The gap in r²SCAN is typically 20 to 30% too narrow, by our tests."], "structure": {"cell": {"a": 2.957, "c": 11.507}, "sites": [["Na", "2a", 0, 0, 0], ["Nb", "2c", "1/3", "2/3", 0.25], ["O", "4f", "1/3", "2/3", 0.6367]], "relaxed_in": "r²SCAN", "starting_structure": "a measured one from the Crystallography Open Database"}, "values": {"net_doping_per_cm3": [1e+18, 1e+19, 1e+20, 1e+21], "seebeck_coefficient_microvolt_per_K": {"300 K": [457, 263, 100, 28], "600 K": [550, 354, 170, 57], "900 K": [609, 412, 223, 87]}, "seebeck_coefficient_with_scattering_by_density_of_states_microvolt_per_K": {"300 K": [408, 216, 63, -4], "600 K": [494, 298, 117, 4], "900 K": [545, 347, 158, 20]}, "seebeck_coefficient_by_axis_microvolt_per_K": {"a": {"300 K": [457, 263, 100, 31], "600 K": [552, 355, 173, 63], "900 K": [614, 416, 228, 95]}, "c": {"300 K": [456, 262, null, null], "600 K": [null, null, null, null], "900 K": [null, null, null, null]}}, "conductivity_over_relaxation_time_1e18_per_ohm_m_s": {"300 K": [0.038, 0.38, 3.6, 24], "600 K": [0.035, 0.35, 3.3, 23], "900 K": [0.032, 0.31, 3.0, 22]}, "conductivity_over_relaxation_time_by_axis_1e18_per_ohm_m_s": {"a": {"300 K": [0.048, 0.47, 4.4, 32], "600 K": [0.044, 0.43, 4.1, 31], "900 K": [0.04, 0.4, 3.8, 30]}, "c": {"300 K": [0.02, 0.2, null, null], "600 K": [null, null, null, null], "900 K": [null, null, null, null]}}, "undoped_seebeck_coefficient_microvolt_per_K": {"900 K": 379}, "undoped_seebeck_coefficient_with_scattering_by_density_of_states_microvolt_per_K": {"900 K": 916}, "undoped_seebeck_coefficient_by_axis_microvolt_per_K": {"a": {"900 K": 439}, "c": {"900 K": null}}, "undoped_conductivity_over_relaxation_time_1e18_per_ohm_m_s": {"900 K": 0.00027}, "undoped_conductivity_over_relaxation_time_by_axis_1e18_per_ohm_m_s": {"a": {"900 K": 0.00032}, "c": {"900 K": null}}, "undoped_carriers_of_each_sign_per_cm3": {"900 K": 6000000000000000.0}, "fermi_level_below_the_valence_band_top_eV": {"300 K": [-0.07, -0.01, 0.09, 0.37], "600 K": [-0.2, -0.08, 0.07, 0.36], "900 K": [-0.36, -0.18, 0.02, 0.34]}, "conductivity_mass_in_electron_masses": {"300 K": [0.74, 0.74, 0.79, 1.2], "600 K": [0.8, 0.81, 0.85, 1.2], "900 K": [0.89, 0.9, 0.94, 1.3]}, "seebeck_mass_in_electron_masses": {"300 K": [0.75, 0.75, 0.77, 0.93], "600 K": [0.78, 0.78, 0.8, 0.96], "900 K": [0.82, 0.82, 0.84, 1.0]}, "highest_power_factor_over_relaxation_time_1e10_W_per_m_K2_s": {"300 K": 3.7, "600 K": 9.9, "900 K": 18}, "doping_at_that_power_factor_per_cm3": {"300 K": 5e+19, "600 K": 2e+20, "900 K": 4e+20}, "seebeck_coefficient_at_that_power_factor_microvolt_per_K": {"300 K": 136, "600 K": 140, "900 K": 134}, "gap_of_these_bands_eV": 1.71}, "ground_state": {"method": "r²SCAN", "program": "dft", "energy_above_hull_meV_per_atom": 0, "magnetic_order": "none"}, "notes_on_the_results": {"notes": ["The bands have a gap of 1.71 eV, against a gap of 1.72 eV without spin–orbit coupling.", "Within 0.3 eV of their top, the valence bands have maxima at Γ (one valley).", "The sums count the calculated bands' states within 1.2 eV of the band edges, with BoltzTraP2's limit on the Fermi function's argument (fd._FD_XMAX) set to 60. For the second set, our script finds the mean squared velocity at each energy in bins of 0.005 meV, on up to eight randomly shifted k-meshes.", "BoltzTraP2 interpolated the bands from 231 k-points that symmetry leaves distinct, and misses further points near the edges by about 2 meV. The crystal's lattice planes lie up to 11.5 Å apart, so each k-point near a band edge was put on a line of 16 across the zone, at right angles to those planes. As a check, the sums were repeated with lines of half as many, and with a Fourier series that is smoother from one line to the next, each time with other random shifts. That changes the given tables of Seebeck coefficients and conductivities by 5% or less, with a coefficient's size taken as at least 86 μV/K and at most 500. Any that it changes by over 5%, or doesn't give, is null, as is an axis's coefficient wherever its conductivity is. So is any mass or power factor that rests on one, or itself changes by over 10%, or whose best doping isn't settled.", "The undoped values hang on the gap, and the coefficient above all on the assumption that electrons and holes have the same relaxation time. At 900 K they hold only for a perfect crystal, since a real one's defects can outnumber so few carriers. At 300 and 600 K so few carriers cross the gap that they aren't given."]}, "run_times": {"this_property": ["r²SCAN+SOC single point with band energies, 2 runs (8 atoms, 128 k-points): 5 s (bands at 63 k-points) and 8 s (bands at 84 k-points) on 16 vCPUs (AMD EPYC).", "r²SCAN+SOC single point with band energies (8 atoms, 128 k-points, bands at 122 k-points): 25 s on 4 vCPUs (Intel Xeon).", "BoltzTraP2, band interpolation and Boltzmann transport, 3 runs (8 atoms, 8 bands): from 12 s (139 irreducible k-points) to 21 s (231 irreducible k-points) on 4 vCPUs (AMD EPYC), summing to 53 s.", "BoltzTraP2, band interpolation and search for valleys (8 atoms, 8 bands, 115 irreducible k-points): 4 s on 4 vCPUs (AMD EPYC).", "Together these used 8.9 vCPU-minutes."]}}